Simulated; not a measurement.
{"formula": "Rb4KNaBi2", "space_group": "P-6m2", "property": "band gap", "method": {"name": "HSE06, without phonons or spin–orbit coupling, but for the values that name the coupling", "program": "dft", "known_error": "In our tests on 27 semiconductors to which it gave under 1 eV, HSE06 missed the measured gap by 0.2 eV on average."}, "notes": ["The change that spin–orbit coupling makes to the gap is from HSE06 made self-consistent with it.", "In our tests on 16 gaps under 4 eV, HSE06 with the coupling was 0.2 eV narrower than measured on average, and it can be 1 eV narrower in an ionic crystal."], "caution": "Some of these results are doubtful; see the notes after them.", "structure": {"cell": {"a": 6.027, "c": 11.523}, "sites": [["Rb", "2g", 0, 0, 0.3357], ["Rb", "2h", "1/3", "2/3", 0.1659], ["K", "1e", "2/3", "1/3", 0], ["Na", "1f", "2/3", "1/3", 0.5], ["Bi", "1a", 0, 0, 0], ["Bi", "1d", "1/3", "2/3", 0.5]], "relaxed_in": "r²SCAN+rVV10", "starting_structure": "a calculated one from the Open Quantum Materials Database"}, "values": {"band_gap_eV": 0.31, "gap_type": "indirect", "valence_top_at": "M", "conduction_bottom_at": "Γ", "least_direct_gap_eV": 0.37, "least_direct_gap_at": "Γ", "band_gap_with_spin_orbit_eV": 0.0}, "ground_state": {"method": "r²SCAN+rVV10", "program": "dft", "energy_above_hull_meV_per_atom": 12, "band_gap_eV": 0.18, "band_gap_with_spin_orbit_eV": 0.0, "magnetic_order": "none"}, "notes_on_the_results": {"notes": ["With the coupling, any gap is under 0.05 eV.", "The remaining notes are on the crystal's structure and ground state.", "Spin–orbit coupling takes the ground state's density of states at the Fermi level from 0.00 to 0.11 per eV per atom."]}, "run_times": {"this_property": ["HSE06 single point with band energies, 8 runs (8 atoms): from 13 s (18 k-points, bands at 3 k-points) to 46 s (75 k-points, bands at 5 k-points) on 16 vCPUs, summing to 2.9 min.", "HSE06+SOC single point with band energies (8 atoms, 32 k-points, bands at 2 k-points): 1.7 min on 16 vCPUs (AMD EPYC).", "Together these used 73 vCPU-minutes."]}}